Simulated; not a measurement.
{"formula": "MnSc2HfS6", "space_group": "R3", "property": "effective masses", "method": {"name": "r²SCAN without spin–orbit coupling or phonons, as the bare bands' conductivity masses, averaged over each edge's carriers at 300 K", "program": "The DFT code and BoltzTraP2 26.3.1", "known_error": "We have no test on magnets or on bands as narrow as its holes', whose masses depend strongly on the functional, and whose real carriers often hop as small polarons."}, "notes": ["A carrier's mass is the harmonic mean over directions.", "The distance to the next band is the least at one k-point, among the states within 0.1 eV of the edge.", "The moments are held in their order, which a real crystal may have lost at 300 K. Another order, even of nearly the same energy, can halve or double a heavy mass.", "The remaining notes are on the crystal's structure and ground state.", "r²SCAN can choose the wrong magnetic order, or give one to a crystal that really has none."], "caution": "The crystal's structure or ground state is in some doubt; see the notes after the results.", "structure": {"cell": {"a": 6.414, "c": 17.565}, "sites": [["Mn", "3a", 0, 0, 0], ["Sc", "3a", 0, 0, 0.1947], ["Sc", "3a", 0, 0, 0.6974], ["Hf", "3a", 0, 0, 0.5062], ["S", "9b", -0.0024, 0.3073, 0.6007], ["S", "9b", 0.0095, 0.6916, 0.1005]], "relaxed_in": "r²SCAN", "starting_structure": "a calculated one from the Alexandria database"}, "values": {"electron_mass_mₑ": 2.0, "electron_masses_by_direction_mₑ": {"in the ab plane": 1.6, "along c": 3.5}, "electron_density_of_states_mass_mₑ": 6.1, "effective_density_of_conduction_states_at_300_K_per_cm3": 3.8e+20, "distance_to_the_next_conduction_band_of_its_spin_eV": 0.02, "hole_mass_mₑ": 3.3, "hole_masses_by_direction_mₑ": {"in the ab plane": 2.7, "along c": 6.2}, "hole_density_of_states_mass_mₑ": 4.7, "effective_density_of_valence_states_at_300_K_per_cm3": 2.6e+20, "distance_to_the_next_valence_band_of_its_spin_eV": 0.0}, "ground_state": {"method": "r²SCAN", "program": "dft", "energy_above_hull_meV_per_atom": 57, "magnetic_order": "antiferromagnetic"}, "notes_on_the_results": {"notes": ["The magnetic cell is twice as large as the crystal's primitive cell. That folds the bands, so the next band can be the same one, brought from another wavevector.", "The remaining notes are on the crystal's structure and ground state.", "Without a U, the gap in r²SCAN of a compound with moments on an open d shell can be several times too narrow."]}, "run_times": {"this_property": ["r²SCAN single point with band energies, 6 runs (20 atoms, 108 k-points, spin-polarised): from 16 s (bands at 2 k-points) to 3.0 min (bands at 320 k-points) on 16 vCPUs (AMD EPYC), summing to 10 min.", "BoltzTraP2, band interpolation and Boltzmann transport (20 atoms, 14 bands, 535 irreducible k-points): 9 s on 4 vCPUs (AMD EPYC).", "Together these used 2.8 vCPU-hours."]}}